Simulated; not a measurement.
{"formula": "Ba7Ti2Nb4O21", "space_group": "R-3m", "property": "Bader charges", "method": {"name": "r²SCAN, with Bader's analysis of the density", "program": "our DFT code", "known_error": "In our tests on over 100 crystals, our DFT code's and VASP's mean charges of an element differed by 0.01 e in the median, and by about 0.3 e at most, in perchlorates, where our DFT code's match a calculation with all the electrons."}, "notes": ["Sites are numbered by element in the order of the structure's list, and are given only where an element's atoms differ by 0.05 e or more.", "A Bader charge is not an oxidation state: in a salt it's usually smaller, and in an alloy it also counts how the atoms share the space.", "Our own script averages the atoms' charges, and gives any maximum of the density on a bond between two like atoms of a non-metal or metalloid to those atoms.", "The remaining notes are on the crystal's structure and ground state.", "In a wide-gap oxide of Ti, V, Nb, Ta, Mo or W, the gap in r²SCAN is typically 0 to 15% below the measured edge of absorption, by our tests."], "values": {"mean_charges_e": {"Ba": 1.6, "Ti": 2.29, "Nb": 2.77, "O": -1.28}, "charges_of_unlike_sites_e": {"Nb1": 2.81, "Nb2": 2.74, "O1": -1.34, "O2": -1.29, "O3": -1.22, "O4": -1.3}, "mean_basin_volumes_Å3": {"Ba": 21.5, "Ti": 7.2, "Nb": 9.2, "O": 13.1}}, "structure": {"cell": {"a": 5.775, "c": 49.599}, "sites": [["Ba", "3a", 0, 0, 0], ["Ba", "6c", 0, 0, 0.1497], ["Ba", "6c", 0, 0, 0.236], ["Ba", "6c", 0, 0, 0.3817], ["Ti", "6c", 0, 0, 0.0749], ["Nb", "6c", 0, 0, 0.3079], ["Nb", "6c", 0, 0, 0.4559], ["O", "9e", 0.5, 0, 0], ["O", "18h", 0.1626, 0.8374, 0.0927], ["O", "18h", 0.1636, 0.8364, 0.4729], ["O", "18h", 0.1642, 0.8358, 0.7128]], "relaxed_in": "r²SCAN", "starting_structure": "a calculated one from the Materials Project"}, "ground_state": {"method": "r²SCAN", "program": "our DFT code", "energy_above_hull_meV_per_atom": 1, "magnetic_order": "none"}, "run_times": {"this_property": ["Our DFT code, r²SCAN single point with Bader charges (34 atoms, 100 k-points): 16 s on 16 vCPUs (AMD EPYC)."]}}